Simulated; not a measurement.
{"formula": "MgIn12Ga6", "space_group": "R-3", "property": "plasma frequency and Fermi velocity", "method": {"name": "r²SCAN", "program": "The DFT code and BoltzTraP2 26.3.1", "known_error": "In our tests on 28 metals, its plasma frequencies missed the measured ones by 13% in the median and were mostly too high, most of all in the magnets Fe and FeSn, at 1.7 and 2.6 times the measured."}, "notes": ["BoltzTraP2 interpolated the bands from 15050 irreducible k-points. The sums over the Fermi surface are at 300 K, without spin–orbit coupling. The plasma frequency is Drude's, unscreened. All electrons are taken to have one mean free path λ, which isn't calculated. Correlations that make electrons heavier are left out."], "caution": "The crystal's structure or ground state is in some doubt; see the notes after the results.", "structure": {"cell": {"a": 11.876, "c": 11.605}, "sites": [["Mg", "3a", 0, 0, 0], ["In", "18f", 0.0597, 0.4459, 0.6171], ["In", "18f", 0.0049, 0.8469, 0.2887], ["Ga", "18f", 0.0251, 0.2288, 0.4638]], "relaxed_in": "r²SCAN", "starting_structure": "a calculated one from the Alexandria database"}, "values": {"plasma_frequency_eV": 5.27, "rms_fermi_velocity_1e5_m_per_s": 7.62, "resistivity_times_mean_free_path_1e-16_ohm_m2": 14.5, "lowest_plasma_frequency_eV": 5.11, "highest_plasma_frequency_eV": 5.57, "resistivity_times_mean_free_path_along_best_axis_1e-16_ohm_m2": 13.0, "resistivity_times_mean_free_path_along_worst_axis_1e-16_ohm_m2": 15.3}, "ground_state": {"method": "r²SCAN", "program": "dft", "energy_above_hull_meV_per_atom": 91, "magnetic_order": "none"}, "notes_on_the_results": {"notes": ["The plasma frequency is 5.11 eV in the ab plane and 5.57 along c, with a root mean square of 5.27. On their own k-mesh, these sums have 0.45 states per eV and atom at the Fermi level.", "The resistivity times λ is 15.3 × 10⁻¹⁶ Ω m² in the ab plane and 13.0 along c, with a harmonic mean of 14.5.", "The remaining notes are on the crystal's structure and ground state.", "The crystal's relaxation moved far from the starting structure."]}, "run_times": {"this_property": ["r²SCAN single point with band energies, 26 runs (19 atoms, 5×5×5 k-mesh): from 14 s (bands at 96 k-points) to 5.6 min (bands at 1,505 k-points) on 16 vCPUs, summing to 56 min.", "BoltzTraP2, band interpolation and Boltzmann transport, 5 runs (19 atoms): from 3 s (9 bands, 32 irreducible k-points) to 17 s (10 bands, 1,722 irreducible k-points) on 4 vCPUs (AMD EPYC), summing to 35 s.", "BoltzTraP2, band interpolation and Boltzmann transport, 2 runs (19 atoms, 10 bands): 93 s (5,878 irreducible k-points) and 10 min (15,050 irreducible k-points) on 32 vCPUs (AMD EPYC).", "Together these used 21 vCPU-hours."]}}